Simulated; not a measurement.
{"formula": "La3MgCo", "space_group": "C2/m", "property": "electric field gradients and quadrupole couplings", "method": {"name": "r²SCAN", "program": "dft", "known_error": "In our tests on 74 crystals, 83 quadrupole couplings of various elements lay typically 10% from the measured ones, and within 25% four times in five, though small ones can be far off."}, "notes": ["The gradients are for atoms at rest. Vzz is the tensor's principal value of largest size. A coupling is the size of eQVzz/h, for the isotope's tabulated quadrupole moment Q (Stone, IAEA, INDC(NDS)-0833, 2021). A site's number counts its element's sites in the structure's order.", "At La1, La2, La3 and Mg, a coarser mesh of k-points may change the gradient by up to a quarter, or by 0.04 × 10²¹ V/m² where it is small.", "The remaining notes are on the crystal's structure and ground state.", "r²SCAN puts the magnetic metals Cr, Fe and Co too low in energy beside many of their compounds, so one that has been made can seem unstable, most of all where that element is among its competing phases."], "caution": "Some of these results are doubtful; see the notes after them.", "structure": {"cell": {"a": 12.34, "b": 5.76, "c": 9.303, "beta": 112.95}, "sites": [["La", "4i", 0.1006, 0, 0.2261], ["La", "4i", 0.1544, 0, 0.6646], ["La", "4i", 0.3696, 0, 0.0764], ["Mg", "4i", 0.3986, 0, 0.5484], ["Co", "4i", 0.1276, 0, 0.9363]], "relaxed_in": "r²SCAN", "starting_structure": "a calculated one from the Alexandria database"}, "values": {"sites": {"La1": {"Vzz_1e21_V_per_m2": 4.67, "asymmetry": 0.78, "isotope": "139La", "quadrupole_coupling_size_MHz": 23.3, "highest_NQR_line_MHz": 4.66}, "La2": {"Vzz_1e21_V_per_m2": 7.3, "asymmetry": 0.12, "isotope": "139La", "quadrupole_coupling_size_MHz": 36.4, "highest_NQR_line_MHz": 7.78}, "La3": {"Vzz_1e21_V_per_m2": -5.66, "asymmetry": 0.89, "isotope": "139La", "quadrupole_coupling_size_MHz": 28.2, "highest_NQR_line_MHz": 5.52}, "Mg": {"Vzz_1e21_V_per_m2": -0.19, "asymmetry": 0.79, "isotope": "25Mg", "quadrupole_coupling_size_MHz": 0.913, "highest_NQR_line_MHz": 0.25}, "Co": {"Vzz_1e21_V_per_m2": -3.62, "asymmetry": 0.83, "Vzz_axis": "along b (towards a neighbouring La)", "isotope": "59Co", "quadrupole_coupling_size_MHz": 36.8, "highest_NQR_line_MHz": 7.3}}}, "ground_state": {"method": "r²SCAN", "program": "dft", "energy_above_hull_meV_per_atom": 74, "magnetic_order": "none"}, "notes_on_the_results": {"notes": ["By Löwdin's projections, Co's d orbitals hold 8.00 electrons, and dxy + dx²−y² − (dxz + dyz)/2 − dz² is −0.04, with z along the axis of Vzz. These counts move charge from anions to cations, so they compare only between sites with like neighbours, and to about 0.03 electron. A positive imbalance makes Vzz more positive, but uneven p orbitals, which aren't counted, often outweigh it.", "Where the asymmetry is near 1, Vzz's sign and axis say little."]}, "run_times": {"this_property": ["r²SCAN single point with electric field gradients, 2 runs (10 atoms): 41 s (720 k-points) and 65 s (1,323 k-points) on 16 vCPUs (Intel Xeon).", "r²SCAN single point (10 atoms, 288 k-points): 12 s on 16 vCPUs (AMD EPYC).", "Together these used 31 vCPU-minutes."]}}